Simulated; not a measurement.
{"formula": "Ce3N4", "space_group": "R-3m", "property": "effective masses", "method": {"name": "r²SCAN without spin–orbit coupling or phonons, as the bare bands' conductivity masses, averaged over each edge's carriers at 300 K", "program": "The DFT code and BoltzTraP2 26.3.1"}, "notes": ["A carrier's mass is the harmonic mean over directions.", "The distance to the next band is the least at one k-point, among the states within 0.1 eV of the edge.", "Values are capped at 50 mₑ. A heavier mass is only rough, and the interpolation's noise can make it far too light.", "Coordinates of k are in the reciprocal axes of the conventional cell.", "The remaining notes are on the crystal's structure and ground state.", "The gap in r²SCAN is typically 20 to 30% too narrow, by our tests."], "caution": "Some of these results are doubtful; see the notes after them.", "structure": {"cell": {"a": 3.749, "c": 26.481}, "sites": [["Ce", "3a", 0, 0, 0], ["Ce", "6c", 0, 0, 0.2225], ["N", "6c", 0, 0, 0.1319], ["N", "6c", 0, 0, 0.3772]], "relaxed_in": "r²SCAN", "starting_structure": "a calculated one, made by putting other elements into a structure from the Materials Project or the Crystallography Open Database and relaxing it with the learned potential PET-OMat"}, "values": {"electron_mass_mₑ": 21, "electron_masses_by_direction_mₑ": {"in the ab plane": 17, "along c": 50}, "electron_density_of_states_mass_mₑ": 19, "effective_density_of_conduction_states_at_300_K_per_cm3": 2.1e+21, "conduction_bottom_at": "zone-boundary point k = (0, 0, 1.5)", "distance_to_the_next_conduction_band_eV": 0.04, "hole_mass_mₑ": 1.5, "hole_masses_by_direction_mₑ": {"in the ab plane": 0.98, "along c": "over 50"}, "hole_density_of_states_mass_mₑ": 4.5, "effective_density_of_valence_states_at_300_K_per_cm3": 2.4e+20, "valence_top_at": "near k = (0.33, 0.33, 0)", "distance_to_the_next_valence_band_eV": 0.37}, "ground_state": {"method": "r²SCAN", "program": "dft", "energy_above_hull_meV_per_atom": 0, "magnetic_order": "none"}, "notes_on_the_results": {"notes": ["Holes, whose edge lies at a point near k = (0.33, 0.33, 0): 0.98 mₑ in the ab plane and 63 along c, with a harmonic mean of 1.46. Their density-of-states mass, with all bands and valleys, is 4.46 mₑ. At the edge's own wavevector, the next band lies 0.57 eV lower. Among the states within 0.1 eV of the edge, that vertical distance falls to about 0.37 eV.", "HSE06 puts the conduction bottom at zone-boundary point k = (0, 0.5, 1), so the electrons' masses may differ from these.", "The gap of these bands, 1.10 eV, is well under HSE06's with spin–orbit coupling, 2.01, so their edges may be other states than the real ones, or have other shapes.", "The conduction band may be cerium's 4f, which r²SCAN misplaces."], "on_the_method": {"known_error": "We have no test on bands as narrow as its electrons', whose masses depend strongly on the functional, and whose real carriers often hop as small polarons."}}, "run_times": {"this_property": ["r²SCAN single point with band energies, 4 runs (7 atoms, 100 k-points): from 3 s (bands at 2 k-points) to 14 s (bands at 203 k-points) on 4 vCPUs (AMD EPYC), summing to 34 s.", "r²SCAN single point with band energies, 2 runs (7 atoms, 100 k-points, bands at 320 k-points): 8 s each on 16 vCPUs (AMD EPYC).", "BoltzTraP2, band interpolation and Boltzmann transport (7 atoms, 15 bands, 422 irreducible k-points): 17 s on 4 vCPUs (AMD EPYC).", "Together these used 7.7 vCPU-minutes."]}}